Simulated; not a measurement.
{"formula": "MgCoPd6", "space_group": "P4/mmm", "property": "magnetic ground state among collinear orders", "method": {"name": "r²SCAN", "program": "dft", "known_error": "On metals of V to Ni other than oxides and halides in our tests, it told rightly whether a magnet has a net moment or is an antiferromagnet in 82 of 96, made strong magnets' net moments 14% too large on average, and gave moments to 13 of 22 that have no magnetic order. Its competing phases and elements may have used any of our builds. Put on one zero, their energies agreed within 0.13 meV per atom in nine of ten, but about one magnetic run in fifty ended in another state."}, "notes": ["The moments are spins alone, and a site's is that within a sphere whose radius is about 0.4 of its atom's shortest bond.", "A label such as Pd1 counts that element's sites, in the structure's order.", "Moments that are too large can reverse the polarisation's sign, as they do in iron.", "r²SCAN puts the magnetic metals Cr, Fe and Co too low in energy beside many of their compounds, so one that has been made can seem unstable, most of all where that element is among its competing phases.", "In our tests r²SCAN made most magnetic metals' net moments too large, a few by over half. A weak moment can be several times too large, and even a large one may not be real."], "caution": "Some of these results are doubtful; see the notes after them.", "structure": {"cell": {"a": 3.865, "c": 7.87}, "sites": [["Mg", "1a", 0, 0, 0], ["Co", "1b", 0, 0, 0.5], ["Pd", "1c", 0.5, 0.5, 0], ["Pd", "1d", 0.5, 0.5, 0.5], ["Pd", "4i", 0, 0.5, 0.2573]], "relaxed_in": "r²SCAN", "starting_structure": "a calculated one from the Alexandria database"}, "values": {"magnetic_order": "ferromagnetic", "kind_of_order_is_decided_in_this_method": true, "net_moment_μB_per_formula_unit": 3.29, "magnetisation_T": 0.33, "site_moments_μB": {"Co": 2.31, "Pd1": 0.14, "Pd2": 0.27, "Pd3": 0.2}, "spin_polarisation_at_fermi_level_percent": -40, "list_of_orders": [{"order": "parallel spins", "energy_meV_per_magnetic_atom": 0}, {"order": "spins opposed in none of the Co–Co pairs at 3.87 Å and all at 7.87 Å", "energy_meV_per_magnetic_atom": 12.6}, {"order": "spins opposed in half of the Co–Co pairs at 3.87 Å and none at 7.87 Å", "energy_meV_per_magnetic_atom": 14.5}, {"order": "spins opposed in half of the Co–Co pairs at 3.87 Å and all at 7.87 Å", "energy_meV_per_magnetic_atom": 14.7}, {"order": "spins opposed in all of the Co–Co pairs at 3.87 Å and none at 7.87 Å", "energy_meV_per_magnetic_atom": 16.5}]}, "ground_state": {"method": "r²SCAN", "program": "dft", "energy_above_hull_meV_per_atom": 33}, "notes_on_the_results": {"notes": ["By their coarse meshes of k-points, the list's energies can be several meV off.", "The polarisation is averaged over about 0.1 eV, and is negative since it favours the minority spin.", "This is the lowest state found from eight collinear starts. The list's distances and energies, per Co, are from rougher runs with fewer k-points, on the structure relaxed from parallel spins. With the two compared states relaxed and with the full k-points, the best other state (spins opposed in half of the pairs at 3.87 Å and none at 7.87 Å) lies 12.1 meV per Co higher. The list leaves out further states, from +28 up."]}}